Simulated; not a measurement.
{"formula": "Ca4UN4", "space_group": "C2/m", "property": "altermagnetism and spin splitting", "method": {"name": "r²SCAN", "program": "dft", "known_error": "Its classing of a given order agreed with a second analysis for all 137 antiferromagnets in our tests, so it is as sure as the calculated order and structure."}, "notes": ["In the calculated order, spins are opposed in half of the U–U pairs at 3.55 Å. The real crystal's pattern can be another.", "The values leave out spin–orbit coupling.", "The remaining notes are on the crystal's structure and ground state.", "A partly filled 5f shell has several states in r²SCAN, and a calculation can end in one that is up to 0.1 eV per atom above the lowest, with another gap and another ranking of the magnetic orders. In our tests against measurement, r²SCAN bound U₂N₃ too strongly, by 0.12 to 0.15 eV per atom, though it had UN's formation energy right.", "The moments on uranium are the spins alone, without the orbital moment, which opposes the spin and is usually as large or larger. The real moments on uranium, and their order, may be quite different, or they may vanish.", "r²SCAN puts the filled 5f levels of uranium too high and the empty ones too low, so the real gap may be much wider than r²SCAN's.", "r²SCAN can choose the wrong magnetic order, or give one to a crystal that really has none."], "caution": "The crystal's structure or ground state is in some doubt; see the notes after the results.", "structure": {"cell": {"a": 11.684, "b": 3.551, "c": 8.6, "beta": 120.56}, "sites": [["Ca", "4i", 0.2043, 0, 0.81], ["Ca", "4i", 0.3856, 0, 0.6093], ["U", "2a", 0, 0, 0], ["N", "4i", 0.1884, 0, 0.2761], ["N", "4i", 0.4169, 0, 0.0892]], "relaxed_in": "r²SCAN", "starting_structure": "a calculated one from the Alexandria database"}, "values": {"is_altermagnet": false, "largest_spin_moment_within_a_sphere_μB": 0.91}, "ground_state": {"method": "r²SCAN", "program": "dft", "energy_above_hull_meV_per_atom": 26, "magnetic_order": "antiferromagnetic"}, "notes_on_the_results": {"notes": ["It isn't an altermagnet, since a translation takes one spin's atoms to the other's, which makes the two spins' bands the same at every k-point. None of the orders that were searched is one.", "The remaining notes are on the crystal's structure and ground state.", "The ground state's band edges weren't searched for again with spin–orbit coupling, so its gap with that may be too wide."]}}